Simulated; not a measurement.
{"formula": "DySI", "space_group": "Pmmn", "property": "relaxed structure and formation energy", "method": {"name": "r²SCAN+rVV10", "program": "our DFT code", "known_error": "On layered crystals in our tests, it missed measured formation enthalpies by 0.08 eV per atom and volumes by 1.9% on average. Its competing phases and elements may have used one too. Put on one zero, their energies agreed within 0.13 meV per atom in nine of ten, but about one magnetic run in fifty ended in another state."}, "notes": ["The values with spin–orbit coupling rest on a further run, with no atom moved. All the others leave it out. In our tests on six compounds, our DFT code and VASP differed by 0.01 eV per atom on average in the coupling's effect on the formation energy.", "The hull is built from a list of measured and predicted phases of these elements, in the same method. Most of those were relaxed by a learned potential and then loosely by DFT, which in a few left the potential's cell as it was.", "Dy is calculated as trivalent, with its 4f electrons held in the core, so their moment and levels are left out. Its PAW file is pslibrary's, regenerated with an added f projector that was set by agreement with VASP.", "The gap in r²SCAN+rVV10 is usually too narrow, but the 4f levels that are left out, above all Pr's and Tb's, can really lie inside a wide gap, and make the real one narrower still.", "With spin–orbit coupling a gap in r²SCAN+rVV10 is usually too narrow, so it needn't be nearer the real one than the gap without.", "Its values with spin–orbit coupling are our DFT code's without it, plus the changes that VASP finds in r²SCAN, since our DFT code can't add it with our PAW files that hold 4f electrons in the core."], "structure": {"origin_choice": 2, "cell": {"a": 4.158, "b": 5.33, "c": 9.15}, "sites": [["Dy", "2a", 0.25, 0.25, 0.1219], ["S", "2b", 0.25, 0.75, 0.0717], ["I", "2b", 0.25, 0.75, 0.6379]], "relaxed_in": "r²SCAN+rVV10", "before_relaxation": {"source": "a calculated one from the Materials Project", "space_group": "Pmmn", "origin_choice": 2, "cell": {"a": 4.189, "b": 5.326, "c": 9.636}, "sites": [["Dy", "2a", 0.25, 0.25, 0.1176], ["S", "2b", 0.25, 0.75, 0.0651], ["I", "2b", 0.25, 0.75, 0.6535]]}}, "values": {"formation_energy_eV_per_atom": -2.073, "energy_above_hull_meV_per_atom": 0, "band_gap_eV": 2.93, "gap_is_direct": true, "least_direct_gap_eV": 2.93, "density_g_per_cm3": 5.26, "volume_Å3_per_atom": 33.8, "magnetic_order_without_4f_moments": "none", "formation_energy_with_spin_orbit_eV_per_atom": -2.058, "band_gap_with_spin_orbit_eV": 2.75, "least_direct_gap_with_spin_orbit_eV": 2.75, "dimensions_of_bonding": 2, "is_polar": false, "nearest_neighbours_Å": {"Dy–S": 2.7, "Dy–I": 3.03}, "neighbours": {"Dy": "4 S (2 at 2.70 and 2 at 2.73 Å) and 2 I at 3.03 Å [DyS₄I₂ octahedron, angles 84 to 99°]", "S": "4 Dy (2 at 2.70 and 2 at 2.73 Å)", "I": "2 Dy at 3.03 Å (87° apart)"}, "lowest_mixture_of_other_formulas": [{"formula": "Dy2S3", "space_group": "Pnma", "share_of_atoms": 0.556, "formation_energy_eV_per_atom": -2.436, "structure_is_from": "the Materials Project"}, {"formula": "DyI3", "space_group": "R-3", "share_of_atoms": 0.444, "formation_energy_eV_per_atom": -1.613, "structure_is_by_analogy": true}], "energy_above_that_mixture_meV_per_atom": -3}, "measured": ["Measured on DySI (hexagonal): density 5.23 g/cm³ (X-ray density)."], "notes_on_the_results": {"notes": ["DFT reaches this structure both by itself and after a learned potential has taken the relaxation's first steps. No distortion of lower symmetry was looked for, except any that an order of spins or orbitals brings, so the crystal may be unstable against one.", "The strongest bonds, judged by their lengths, form layers, and the shortest contact between those is I–I at 4.22 Å.", "The formation energy is relative to hcp Dy (with weak ferromagnetic 5d moments in r²SCAN+rVV10; another order or stacking of that metal may lie slightly lower), orthorhombic S₈ and solid I₂.", "Another structure of this formula, one built by analogy with a form of SmSI, in space group R-3m, lies 8 meV per atom above the crystal.", "Formation energies here have false steps from one lanthanide to the next. The energy above the hull mostly cancels these steps. These calculations overstate the lanthanides' contraction. In our r²SCAN tests against measured cells, insulators' volumes were typically 2% too large with Pr or Nd and 1 to 2% too small with Dy to Tm, against 0.5% too large with Y, La or Lu.", "No moments survive from a start with parallel spins.", "The band gap is direct, at Γ. The valence bands are as high at a point near k = (0.02, 0.36, 0.5), to within 0.01 eV. Here k is in the reciprocal axes of the conventional cell.", "In VASP's r²SCAN, the gap with spin–orbit coupling is 2.80 eV, against 2.98 eV without it. Its band edges weren't searched for again with spin–orbit coupling, so its gap with that may be too wide."]}, "run_times": {"relaxation_and_ground_state": ["Our DFT code, r²SCAN+rVV10 single point, 2 runs (6 atoms, 48 k-points, spin-polarised): 6 to 11 s each on 4 vCPUs (AMD EPYC).", "Our DFT code, r²SCAN+rVV10 relaxation, 4 runs (6 atoms): from 5 s (24 k-points, 4 steps) to 16 s (48 k-points, 8 steps) on 4 vCPUs (AMD EPYC), summing to 41 s.", "Our DFT code, r²SCAN+rVV10 relaxation (6 atoms, 180 k-points, 2 steps): 6 s on 16 vCPUs (AMD EPYC).", "Our DFT code, r²SCAN+rVV10 single point with band energies, 3 runs (6 atoms, 48 k-points): from 8 s (bands at 10 k-points) to 14 s (bands at 86 k-points) on 4 vCPUs (AMD EPYC), summing to 32 s."]}}